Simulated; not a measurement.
{"formula": "ThMoB4", "space_group": "Cmmm", "property": "phonon-limited electrical resistivity", "method": {"name": "An attempt at harmonic phonons and their coupling to each spin's electrons by linear response in PBEsol, without spin–orbit coupling", "program": "dft", "known_error": "It leaves out magnons and disorder of the spins, and in our tests it gave 0.24 to 0.79 times the measured resistivities of seven magnets that are ordered at 300 K, and Fe's current a polarisation of 21%, against 77% measured in a film (arXiv:2412.20531)."}, "notes": ["It's in PBEsol since we don't run r²SCAN's linear response on magnets."], "caution": "The crystal's structure or ground state is in some doubt; see the notes after the results.", "values": {"resistivity_300K_microohm_cm": null}, "structure": {"cell": {"a": 7.496, "b": 9.621, "c": 3.79}, "sites": [["Th", "4i", 0, 0.1981, 0], ["Mo", "4g", 0.3291, 0, 0], ["B", "4h", 0.1299, 0, 0.5], ["B", "4j", 0, 0.4103, 0.5], ["B", "8q", 0.2206, 0.3442, 0.5]], "relaxed_in": "r²SCAN", "starting_structure": "a measured one from the Crystallography Open Database"}, "ground_state": {"method": "r²SCAN", "program": "dft", "energy_above_hull_meV_per_atom": 0, "magnetic_order": "ferromagnetic", "kind_of_order_is_decided_in_this_method": false}, "notes_on_the_results": {"notes": ["No value is given. PBEsol loses its moments, so the response would be of another state than the ground state's. Either state may be the real one.", "The remaining notes are on the crystal's structure and ground state.", "The magnetic order is undecided, since the lowest states are too close to rank with confidence. DFT often gives a metal weak moments that the real one lacks, so this one's may not be real."]}, "run_times": {"this_property": ["PBEsol single point, 2 runs (12 atoms): 9 s (72 k-points, spin-polarised) and 25 s (704 k-points) on 4 vCPUs (Intel Xeon).", "PBEsol single point (12 atoms, 704 k-points, spin-polarised): 16 s on 16 vCPUs (Intel Xeon).", "PBEsol relaxation (12 atoms, 288 k-points, 6 steps): 9 s on 16 vCPUs (Intel Xeon).", "Together these used 8.9 vCPU-minutes."]}}